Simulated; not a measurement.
{"fragment": "ScCp", "formula": "ScC5H5", "covered_by": "Al*, 16 in the cell, or 13.8 a nm²", "abbreviations": {"Cp": "cyclopentadienyl, C5H5"}, "face": "Al₃Sc(111)", "about": "Part of a network of reactions for the thermal atomic layer deposition of Al3Sc on itself. The slab was cut from the crystal at rev-vdW-DF2's lattice (a = 4.094 Å), and is 7.3 Å thick, with its lowest 50% of atoms held and Al and Sc outermost. In rev-vdW-DF2 it had the lowest surface energy of 9 endings of 5 low-index faces that aren't polar, each in its smallest cell, at chemical potentials midway between those of the film's equilibria with its two neighbouring solids. In rev-vdW-DF2's tests of this slab with Cl, CO and an adatom, a finer k-mesh than the energies' moved an energy of adsorption by up to 0.03 eV (2.3%), a wider cell (where the site was the same) by 0.04 eV (2.8%), and more held layers by 0.11 eV (7.6%), where the percentages are of those energies' mean size.", "method": "Plane-wave PAW DFT in our DFT code. rev-vdW-DF2 made the structures and vibrations, from starts that learned potentials proposed, and r²SCAN+rVV10, optB88-vdW and RPBE are single points on those structures. optB88-vdW is close kin to rev-vdW-DF2, so their agreement shows little. RPBE has no dispersion, so it binds large fragments too weakly, to the slab and to each other. A star marks what is adsorbed. Energies are electronic, with no zero-point energy unless they say so. PET-MAD ran with D3 dispersion. The slab is Al48Sc16, with its lowest 32 atoms held, in a cell of 1.16 nm² by 27.5 Å, with a dipole correction. Its k-mesh is 2×2 shifted for structures and 3×3 shifted for energies, which are extrapolated from a Gaussian smearing of 0.2 eV. Each energy had a search for lower electronic states. rev-vdW-DF2's also tested for a magnet, and the other methods have spin only where it found one. In a bond or a structure the slab's atoms are marked (s) and the layer's (l), and z is from the slab's highest atom under the layer alone. Atoms count as bonded within 1.22 times the sum of their covalent radii plus 0.1 Å, and hollows of different stacking aren't told apart. Wavenumbers are with the slab held still, so by the reduced mass the stretch of a bond to one of its atoms is too low, by up to about half where that atom is much the lighter. The layer is held still too, so the stretch of a heavy atom's bond to one of its light atoms can be several times too low. The layer serves as the surface. Its atoms stay near their places in the lowest arrangement found in which all touch the slab, and none of the slab's moves by over about 1.8 Å. Each energy is taken against that layer alone. Whatever the equation names is added to the whole layer. Whether such a layer would form, or last at a process's temperature, isn't tested here.", "the_layer_alone_in_rev-vdW-DF2": {"copies_by_their_bonds": {"Al to 2 Al and 1 Sc": 12, "Al to 3 Al": 4}, "contacts_of_bonding_length_between_copies": {"Al–Al": 48}}, "known_errors": ["Against 9 binding energies of H, O and small molecules on Ru, Rh and Ir, derived from measurements, the mean absolute error was 0.33 eV (29% of the mean size) in rev-vdW-DF2, 0.49 (43%) in r²SCAN+rVV10, 0.33 (29%) in optB88-vdW and 0.29 (25%) in RPBE. In rev-vdW-DF2, all of them were too strong. RPBE's error is mostly that of NH₃ and two alkanes, which it binds too weakly or not at all. In rev-vdW-DF2, 7 differences between them of over 0.2 eV (0.61 on average) were 25% off, and 100% had the right sign. So rev-vdW-DF2 missed our pass mark (0.2 eV and 25%, with differences under 50% off and 85% right in sign). Trends between faces are barely tested. No measured case had a halogen, a precursor or a large ligand, or was on Mo or a compound.", "In all 26 whole reactions that were checked against tabulated enthalpies (of metal halides, carbonyls and RuO₄), all four methods put the way from the gaseous precursor to the film too far uphill, by a mean 1.6 to 1.9 eV a molecule (47% to 57% of the mean size). Their spread doesn't show this error, and how it's shared among the steps is unknown.", "That check is of clean faces. Among spectators only two values were checked, water's binding among O on Ru and CO's barrier to burning among O on Rh (with 0.44 of a layer, against the measured 0.5), and the mean absolute error was 0.18 eV (20% of the mean size) in rev-vdW-DF2, 0.33 (37%) in r²SCAN+rVV10, 0.18 (21%) in optB88-vdW and 0.27 (30%) in RPBE. These are too few for a pass.", "A lower arrangement may exist. A fragment that is no step's reactant has seldom had such a start.", "Of 161 random states and tops on covered faces, a search twice as long from another seed found one lower by over 0.1 eV for 29 (18%), by 1.12 eV at most, and only a higher one for 25. It found one for 1 of the 2 that had none.", "In 14 random cases with no spin in the narrower cells, VASP's r²SCAN+rVV10 gave the saddles' heights over their two ends within 0.008 eV of this program's on average (1.0% of their mean size), and 0.04 eV at worst."], "search": "The learned potential PET-MAD relaxed 112 starts, and then 96 changes to the lowest. Another learned potential relaxed the lowest again, with more starts. DFT relaxed 5 of the proposed structures.", "reaction": "Sc(solid) + 5 CH4(g) → Sc(Cp)* + 7.5 H2(g)", "its_energy_eV": {"covered": {"rev-vdW-DF2": 3.85, "r²SCAN+rVV10": 4.45, "optB88-vdW": 3.76, "RPBE": 4.88, "range": "1.12 eV, 26% of their mean size (0.69 eV without RPBE)", "signs": "agree"}, "clean": {"rev-vdW-DF2": 3.57, "r²SCAN+rVV10": 4.06, "optB88-vdW": 3.52, "RPBE": 4.68}}, "rise_from_the_clean_face_eV": {"rev-vdW-DF2": 0.28, "r²SCAN+rVV10": 0.38, "optB88-vdW": 0.24, "RPBE": 0.2, "range": "0.18 eV, 65% of their mean size (0.14 eV without RPBE)", "signs": "agree"}, "in_rev-vdW-DF2": {"bonded": "Sc to 4 Al", "bonded_on_the_clean_face": "Sc to 3 Al and 1 Sc", "bonds_to_the_slab_Å": {"Sc1–Al(l)": [2.79, 2.8, 2.93, 3.42]}, "own_bonds_Å": {"Sc1–C2": 2.44, "Sc1–C4": 2.45, "C2–C4": 1.42, "Sc1–C6": 2.46, "C4–C6": 1.42, "Sc1–C8": 2.46, "C6–C8": 1.42, "Sc1–C10": 2.44, "C2–C10": 1.42, "C8–C10": 1.42}, "bader_charge_e": 0.83, "bader_charges_e": {"Sc1": 1.42, "C2": -0.17, "C4": -0.17, "C6": -0.16, "C8": -0.15, "C10": -0.17}, "work_function_eV": {"the_layer_alone": 4.29, "with_it": 3.9}, "wavenumbers_cm-1": "29 36 40 82 101 141 276 292 373 601 601 765 768 769 827 832 864 866 1000 1002 1048 1049 1113 1245 1345 1352 1419 1420 3114 3118 3131 3132 3143", "structure_Å": "Sc1 0.00 0.00 4.52; C2 -0.33 0.36 6.91; H3 -0.25 1.37 7.30; C4 0.73 -0.57 6.78; H5 1.77 -0.41 7.06; C6 0.20 -1.77 6.22; H7 0.76 -2.67 5.99; C8 -1.19 -1.57 5.99; H9 -1.88 -2.29 5.58; C10 -1.52 -0.25 6.42; H11 -2.50 0.21 6.37; Al(l) -2.48 1.40 2.62; Al(l) 0.35 1.61 2.26; Al(l) 1.75 -1.06 2.42; Al(l) -1.22 -1.15 2.30"}, "run_times": ["a search for a fragment's layers with the learned potential PET-MAD (84 atoms): 1,716 s on 16 vCPUs (AMD EPYC).", "anneals by molecular dynamics, and relaxations with a learned potential, and not DFT (80 atoms): 52 s on one shared H100.", "relaxations with a learned potential, and not DFT, 2 runs (80 to 91 atoms): 1 to 21 s each on one shared H100.", "rev-vdW-DF2 relaxation of a slab in our DFT code, 9 runs (80 to 91 atoms): 35 to 668 s each on 16 vCPUs (AMD EPYC, Intel Xeon).", "rev-vdW-DF2 single point on a slab in our DFT code, with a search for lower electronic states, 5 runs (80 to 91 atoms): 17 to 259 s each on 16 vCPUs (AMD EPYC).", "a search for a fragment's poses with the learned potential PET-MAD (91 atoms): 825 s on 16 vCPUs (AMD EPYC).", "r²SCAN+rVV10 single point on a slab in our DFT code, with a search for lower electronic states, 2 runs (80 to 91 atoms): 192 to 317 s each on 16 vCPUs (Intel Xeon).", "optB88-vdW single point on a slab in our DFT code, with a search for lower electronic states, 2 runs (80 to 91 atoms): 36 to 52 s each on 16 vCPUs (AMD EPYC, Intel Xeon).", "RPBE single point on a slab in our DFT code, with a search for lower electronic states, 2 runs (80 to 91 atoms): 34 to 40 s each on 16 vCPUs (AMD EPYC, Intel Xeon).", "rev-vdW-DF2 force constants of an adsorbate by finite differences in our DFT code, 2 runs (91 atoms): 349 to 573 s each on 16 vCPUs (AMD EPYC, Intel Xeon)."]}